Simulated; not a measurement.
{"formula": "Ba3Ag4Zn2", "space_group": "C2/m", "property": "Bader charges", "method": {"name": "r²SCAN, with Bader's analysis of the density", "program": "our DFT code", "known_error": "In our tests on over 100 crystals, our DFT code's and VASP's mean charges of an element differed by 0.01 e in the median, and by about 0.3 e at most, in perchlorates, where our DFT code's match a calculation with all the electrons."}, "notes": ["Sites are numbered by element in the order of the structure's list, and are given only where an element's atoms differ by 0.05 e or more.", "A Bader charge is not an oxidation state: in a salt it's usually smaller, and in an alloy it also counts how the atoms share the space.", "Our own script averages the atoms' charges, and gives any maximum of the density on a bond between two like atoms of a non-metal or metalloid to those atoms.", "Electrons between the atoms, as in an electride, count as an atom's unless the density has a maximum there."], "values": {"mean_charges_e": {"Ba": 1.23, "Ag": -0.75, "Zn": -0.34}, "charges_of_unlike_sites_e": {"Ag1": -0.78, "Ag2": -0.72}, "mean_basin_volumes_Å3": {"Ba": 29.5, "Ag": 31.0, "Zn": 25.5}}, "structure": {"cell": {"a": 12.274, "b": 4.714, "c": 9.378, "beta": 103.77}, "sites": [["Ba", "2a", 0, 0, 0], ["Ba", "4i", 0.3354, 0, 0.3312], ["Ag", "4i", 0.0612, 0, 0.3869], ["Ag", "4i", 0.283, 0, 0.9375], ["Zn", "4i", 0.3871, 0, 0.7173]], "relaxed_in": "r²SCAN", "starting_structure": "a calculated one from the Alexandria database"}, "ground_state": {"method": "r²SCAN", "program": "our DFT code", "energy_above_hull_meV_per_atom": 15, "magnetic_order": "none"}, "run_times": {"this_property": ["Our DFT code, r²SCAN single point with Bader charges (9 atoms, 384 k-points): 18 s on 16 vCPUs (AMD EPYC)."]}}